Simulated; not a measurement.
{"formula": "Mg2Mo3O8", "space_group": "P6_3mc", "property": "point defect", "of": {"defect": "Cl on O's site", "site": ["O", "2a", 0, 0, 0.0836]}, "method": {"name": "HSE06 supercell at one k-point, with the atoms held where r²SCAN left them after a search in PBEsol, and corrected for its size", "program": "VASP 6.6.1, with our DFT code for the band gap and the permittivities, and pydefect 0.10.1 for the correction"}, "notes": ["Only the nearest neighbours are listed, so longer bonds may be left out.", "The remaining notes are on the crystal's structure and ground state.", "A real form can lie above another if it is made at high pressure or temperature. DFT can also misrank two forms, as r²SCAN puts rutile above anatase, and hcp Co above bcc."], "caution": "Some of these results are doubtful; see the notes after them.", "values": {"host_band_gap_eV": 1.9, "stable_charges": [1, 0], "transition_levels": [{"charges": "+1/0", "above_valence_band_eV": null, "below_conduction_band_eV": null}]}, "structure": {"cell": {"a": 5.752, "c": 10.338}, "sites": [["Mg", "2b", "1/3", "2/3", 0], ["Mg", "2b", "1/3", "2/3", 0.3947], ["Mo", "6c", 0.1826, 0.8174, 0.6799], ["O", "2a", 0, 0, 0.0836], ["O", "2b", "1/3", "2/3", 0.8172], ["O", "6c", 0.1688, 0.8312, 0.2729], ["O", "6c", 0.4836, 0.5164, 0.5492]], "relaxed_in": "r²SCAN", "starting_structure": "a calculated one from the Materials Project"}, "ground_state": {"method": "r²SCAN", "program": "our DFT code", "energy_above_hull_meV_per_atom": 59, "magnetic_order": "none"}, "notes_on_the_results": {"notes": ["Charges from +1 to −1 were calculated, in a supercell of 78 atoms whose images lie 10.0 Å apart. There, at one mean-value k-point, away from Γ, VASP relaxed nine defect structures with PBEsol, and then, with r²SCAN, the best at each charge that the defect held. A relaxation stops, often at its first step in the second functional, once it is predicted to gain under 4 meV more in the first or 8 meV in the second, and that gain is counted. One that runs out of steps may have up to 50 meV left. The size correction (after Kumagai and Oba) uses a static permittivity of 7 to 21 by axis. Of three sites it is on the one that is lowest at a charge of +1, by 0.62 and 0.71 eV in PBEsol. Its other charges were started only there, and on another site its levels may differ. Of the four sites that O has, only three were calculated.", "VASP then ran HSE06 on two of the defect's structures and on the perfect cell, with the atoms held. Those are the states that were stable in r²SCAN or might become so, and the hybrid hasn't tested any other charge. The valence-band top is the perfect cell's highest level, moved by r²SCAN's step from its k-point to the true top, and the gap of 1.9 eV is HSE06's by our DFT code.", "A carrier is widely spread in the hybrid. In so small a cell its exchange with itself and the size correction then make its level too deep, so that isn't settled.", "As the Fermi level rises through the gap, the defect's charge goes from +1 to 0. (+1/0) isn't settled, and came out 1.54 eV above the valence-band top and 0.36 eV below the conduction-band bottom. No negative state was found to be stable in the gap.", "Counting from the valence-band top, the study from r²SCAN's energies, in the same gap, has (+1/0) not settled.", "At a charge of +1, it has 3 Mo at 2.51 Å and 9 O at 2.95 to 3.04 Å, where O had 3 Mo at 2.07 Å and 6 O at 2.90 Å, and lies 0.7 Å off the site. At a charge of 0, with one unpaired electron and 54% of the atoms' spin on three Mo, it has 3 Mo at 2.51 Å and 9 O at 2.95 to 3.05 Å, where O had 3 Mo at 2.07 Å and 6 O at 2.90 Å, and lies 0.7 Å off the site.", "At a charge of 0 a carrier has a wide orbital, which in so small a cell gains up to 0.15 eV too much by exchange with itself, so it may be bound that much less. At a charge of 0 the structure wasn't relaxed in the hybrid, and may spread the electron too far in so polar a crystal, so its level may be deeper.", "At a charge of −1 the extra electrons spread widely from each of the search's usual starting structures that settled in PBEsol, whose conduction band lies too low. So two distorted starting structures were relaxed again at a k-point where that band lies 0.08 eV higher. None gave a settled structure with those electrons localised in the gap. A DX centre isn't ruled out.", "The remaining notes are on the crystal's structure and ground state.", "The crystal lies 59 meV per atom above another structure of this formula, one from our own calculations in space group P6_3mc too but with its atoms arranged differently.", "At its size, the gap in r²SCAN is typically 20 to 40% too narrow, by our tests, and can be under half the real one."], "on_the_method": {"known_error": "Twenty donors' levels were 0.13 eV from measured ones on average, but the eight deeper than 0.1 eV were 0.3 off and the worst 1.2."}}, "run_times": {"this_property": ["Our DFT code, r²SCAN single point (26 atoms, 48 k-points): 7 s on 4 vCPUs (AMD EPYC).", "Our DFT code, HSE06 single point with band energies (26 atoms, 75 k-points, bands at 2 k-points): 2.0 min on 16 vCPUs (AMD EPYC).", "Our DFT code, r²SCAN single point with band energies (26 atoms, 75 k-points, bands at 4 k-points): 11 s on 4 vCPUs (AMD EPYC).", "Our DFT code, r²SCAN DFPT Γ-point phonons, permittivity and Born charges with their ground state (26 atoms, 108 k-points, further k-points of its own for the field's response): 1.9 min on 16 vCPUs (AMD EPYC).", "pydefect, finite-size charge corrections, 13 runs: 2 to 6 s each on 4 vCPUs (AMD EPYC), summing to 38 s.", "Its runs, timed or not, include those on the perfect crystal, and the semilocal search for the defect's structures."]}}